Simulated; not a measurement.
{"formula": "CsInP2S7", "space_group": "C2", "property": "Bader charges", "method": {"name": "r²SCAN+rVV10, with Bader's analysis of the density", "program": "our DFT code", "known_error": "In our tests on over 100 crystals, our DFT code's and VASP's mean charges of an element differed by 0.01 e in the median, and by about 0.3 e at most, in perchlorates, where our DFT code's match a calculation with all the electrons."}, "notes": ["Sites are numbered by element in the order of the structure's list, and are given only where an element's atoms differ by 0.05 e or more.", "A Bader charge is not an oxidation state: in a salt it's usually smaller, and in an alloy it also counts how the atoms share the space.", "Our own script averages the atoms' charges, and gives any maximum of the density on a bond between two like atoms of a non-metal or metalloid to those atoms.", "The remaining notes are on the crystal's structure and ground state.", "The gap in r²SCAN+rVV10 is typically 20 to 30% too narrow, by our tests."], "structure": {"cell": {"a": 8.836, "b": 9.897, "c": 6.597, "beta": 97.85}, "sites": [["Cs", "2a", 0, 0, 0], ["In", "2b", 0, 0.6021, 0.5], ["P", "4c", 0.195, 0.2579, 0.5875], ["S", "2b", 0, 0.1298, 0.5], ["S", "4c", 0.1332, 0.4193, 0.7453], ["S", "4c", 0.1707, 0.6398, 0.2106], ["S", "4c", 0.2015, 0.7879, 0.6627]], "relaxed_in": "r²SCAN+rVV10", "starting_structure": "a calculated one from the Open Quantum Materials Database"}, "values": {"mean_charges_e": {"Cs": 0.85, "In": 1.47, "P": 1.6, "S": -0.79}, "charges_of_unlike_sites_e": {"S1": -0.62, "S2": -0.82, "S3": -0.81, "S4": -0.82}, "mean_basin_volumes_Å3": {"Cs": 37.3, "In": 15.3, "P": 10.2, "S": 30.3}}, "ground_state": {"method": "r²SCAN+rVV10", "program": "our DFT code", "energy_above_hull_meV_per_atom": 0, "magnetic_order": "none"}, "run_times": {"this_property": ["Our DFT code, r²SCAN+rVV10 single point with Bader charges (11 atoms, 150 k-points): 16 s on 16 vCPUs (Intel Xeon)."]}}